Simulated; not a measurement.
{"formula": "BiCrO3", "space_group": "Pnma", "property": "magnetic ground state among collinear orders", "method": {"name": "r²SCAN+U (U = 1 eV on Cr)", "program": "dft", "known_error": "On oxides and halides with a U in our tests, it told rightly whether a magnet has a net moment or is an antiferromagnet in 158 of 184, missed measured ordered moments by 0.3 μB on average, and gave an order to 10 of 11 that really have none."}, "notes": ["The moments are spins alone, and a site's is that within a sphere whose radius is about 0.4 of its atom's shortest bond.", "The values with spin–orbit coupling rest on a further run, with no atom moved and the spins started along c. All the others leave it out.", "The measured crystal that matches it was made under high pressure, and may be only metastable at normal pressure.", "In our tests on oxides, the gap in r²SCAN with a U missed measured ones by 0.5 eV on average, and was about as often too wide as too narrow.", "With spin–orbit coupling a gap in r²SCAN+U is usually too narrow, so it needn't be nearer the real one than the gap without."], "caution": "Some of these results are doubtful; see the notes after them.", "structure": {"cell": {"a": 5.574, "b": 7.741, "c": 5.405}, "sites": [["Bi", "4c", 0.0479, 0.25, 0.4921], ["Cr", "4a", 0, 0, 0], ["O", "4c", 0.4762, 0.25, 0.5879], ["O", "8d", 0.2034, 0.5426, 0.7002]], "relaxed_in": "r²SCAN+U (U = 1 eV on Cr)", "starting_structure": "a measured one from the Crystallography Open Database"}, "values": {"magnetic_order": "antiferromagnetic", "kind_of_order_is_decided_in_this_method": true, "net_moment_μB_per_formula_unit": 0.0, "site_moments_μB": {"Cr": [2.41, -2.41]}, "with_spin_orbit": {"sizes_of_spin_moments_μB": {"Cr": 2.41}}, "without_it_on_the_same_k_points": {"sizes_of_spin_moments_μB": {"Cr": 2.41}}, "list_of_orders": [{"order": "the ground state's order (spins opposed in all of the Cr–Cr pairs at 3.88 Å, none at 5.41 Å and none at 5.49 Å)", "energy_meV_per_magnetic_atom": -29}, {"order": "spins opposed in 5/6 of the Cr–Cr pairs at 3.88 Å, none at 5.41 Å and half at 5.49 Å", "energy_meV_per_magnetic_atom": -25}, {"order": "spins opposed in 2/3 of the Cr–Cr pairs at 3.88 Å, none at 5.41 Å and all at 5.49 Å", "energy_meV_per_magnetic_atom": -23}, {"order": "spins opposed in 2/3 of the Cr–Cr pairs at 3.88 Å, all at 5.41 Å and half at 5.49 Å", "energy_meV_per_magnetic_atom": -18.6}, {"order": "parallel spins", "energy_meV_per_magnetic_atom": 0}]}, "measured": ["Measured on BiCrO3 (C2/c): saturation moment per atom 0.01 μB (in a saturating field, approximate weak net moment of antiferromagnet, below 120 K)."], "ground_state": {"method": "r²SCAN+U", "program": "dft", "energy_above_hull_meV_per_atom": 19}, "notes_on_the_results": {"notes": ["By their coarse meshes of k-points, the list's energies can be several meV off.", "Spins are opposed in all of the Cr–Cr pairs at 3.88 Å and in none at 5.41 Å. The spins form alternating (110) layers, 2.3 Å apart. The pairs that O bridges at over 140° are Cr–O–Cr at 3.88 Å (151°), all opposed.", "This is the lowest state found from 18 collinear starts. The list's distances and energies, per Cr, are from rougher runs with fewer k-points, on the structure relaxed from parallel spins. With the two compared states relaxed and with the full k-points, this state lies 30 meV per Cr below parallel spins. The list leaves out further states, from −17.9 up."]}}